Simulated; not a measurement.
{"formula": "MnPt9Al2", "space_group": "P4/mmm", "property": "electric field gradients and quadrupole couplings", "method": {"name": "r²SCAN", "program": "dft", "known_error": "These runs use the DFT code's usual PAW data, as the ground state did."}, "notes": ["The gradients are for atoms at rest. Vzz is the tensor's principal value of largest size. A coupling is the size of eQVzz/h, for the isotope's tabulated quadrupole moment Q (Stone, IAEA, INDC(NDS)-0833, 2021). A site's number counts its element's sites in the structure's order.", "Spin–orbit coupling is left out, which can move the gradients at and beside Pt. In our tests it moved some heavy elements' by next to nothing, and Bi's in Bi₂Se₃ by over half.", "The gradients are those of the magnetic state, whose order, uneven filling of the orbitals or slight distortion can give a site a gradient or an asymmetry that the structure's symmetry forbids. Where it makes a site's atoms differ, the largest is given. An NQR line leaves out the hyperfine field of that order, which would split it.", "The remaining notes are on the crystal's structure and ground state.", "r²SCAN can give a metal moments that are too large, or that the real one lacks, and can choose the wrong order."], "caution": "Some of these results are doubtful; see the notes after them.", "structure": {"cell": {"a": 3.899, "c": 11.682}, "sites": [["Mn", "1a", 0, 0, 0], ["Pt", "1c", 0.5, 0.5, 0], ["Pt", "2e", 0, 0.5, 0.5], ["Pt", "2h", 0.5, 0.5, 0.3348], ["Pt", "4i", 0, 0.5, 0.169], ["Al", "2g", 0, 0, 0.3328]], "relaxed_in": "r²SCAN", "starting_structure": "a calculated one from the Alexandria database"}, "values": {"sites": {"Mn": {"Vzz_1e21_V_per_m2": 0.11, "asymmetry": 0.0, "isotope": "55Mn", "quadrupole_coupling_size_MHz": 0.894, "highest_NQR_line_MHz": 0.268}, "Pt1": {"Vzz_1e21_V_per_m2": -5.37, "asymmetry": 0.0, "Vzz_axis": "along c"}, "Pt2": {"Vzz_1e21_V_per_m2": -12.2, "asymmetry": 0.14, "Vzz_axis": "at right angles to c"}, "Pt3": {"Vzz_1e21_V_per_m2": -9.81, "asymmetry": 0.0, "Vzz_axis": "along c"}, "Pt4": {"Vzz_1e21_V_per_m2": -6.92, "asymmetry": 0.15, "Vzz_axis": "at right angles to c"}, "Al": {"Vzz_1e21_V_per_m2": -0.08, "asymmetry": 0.0, "isotope": "27Al", "quadrupole_coupling_size_MHz": 0.283, "highest_NQR_line_MHz": 0.085}}}, "ground_state": {"method": "r²SCAN", "program": "dft", "energy_above_hull_meV_per_atom": 18, "magnetic_order": "ferromagnetic", "kind_of_order_is_decided_in_this_method": false}, "notes_on_the_results": {"notes": ["By Löwdin's projections in the DFT code, Pt2's d orbitals hold 8.96 electrons, and dxy + dx²−y² − (dxz + dyz)/2 − dz² is +0.06, with z along the axis of Vzz; Pt3's d orbitals hold 8.96 electrons, and dxy + dx²−y² − (dxz + dyz)/2 − dz² is +0.06, with z along the axis of Vzz; Pt4's d orbitals hold 8.99 electrons, and dxy + dx²−y² − (dxz + dyz)/2 − dz² is +0.07, with z along the axis of Vzz. These counts move charge from anions to cations, so they compare only between sites with like neighbours, and to about 0.03 electron. A positive imbalance makes Vzz more positive, but uneven p orbitals, which aren't counted, often outweigh it.", "The gradient at Pt1, Pt2, Pt3 and Pt4 is what is left of large parts that cancel.", "At Mn and Al, a coarser mesh of k-points may change the gradient by up to a quarter, or by 0.04 × 10²¹ V/m² where it is small.", "We haven't compared a gradient at Pt1, Pt2, Pt3 and Pt4 with measurement, so the known error doesn't cover it.", "The remaining notes are on the crystal's structure and ground state.", "The magnetic order is undecided, since the lowest states are too close to rank with confidence."]}, "run_times": {"this_property": ["r²SCAN single point with electric field gradients (12 atoms, 1,024 k-points, spin-polarised): 2.1 min on 4 vCPUs (Intel Xeon).", "r²SCAN single point with electric field gradients on a coarser k-mesh as a check (12 atoms, 486 k-points, spin-polarised): 2.4 min on 4 vCPUs (Intel Xeon).", "r²SCAN single point (12 atoms, 648 k-points, spin-polarised): 46 s on 16 vCPUs (AMD EPYC).", "Together these used 31 vCPU-minutes."]}}